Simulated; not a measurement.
{"formula": "Tl2SrPaBr8", "space_group": "P2/m", "property": "Bader charges", "method": {"name": "r²SCAN+rVV10, with Bader's analysis of the density", "program": "our DFT code", "known_error": "In our tests on over 100 crystals, our DFT code's and VASP's mean charges of an element differed by 0.01 e in the median, and by about 0.3 e at most, in perchlorates, where our DFT code's match a calculation with all the electrons."}, "notes": ["Sites are numbered by element in the order of the structure's list, and are given only where an element's atoms differ by 0.05 e or more.", "A Bader charge is not an oxidation state: in a salt it's usually smaller, and in an alloy it also counts how the atoms share the space.", "Our own script averages the atoms' charges, and gives any maximum of the density on a bond between two like atoms of a non-metal or metalloid to those atoms.", "The values leave out spin–orbit coupling.", "The remaining notes are on the crystal's structure and ground state.", "Few compounds of Pa have been made, so a missing competing phase is likelier than usual.", "A partly filled 5f shell has several states in r²SCAN, and a calculation can end in one that is up to 0.1 eV per atom above the lowest, with another gap and another ranking of the magnetic orders.", "r²SCAN puts the filled 5f levels of protactinium too high and the empty ones too low, so the real gap may be much wider than r²SCAN's, as it was by 1.5 to 2 eV in our tests of three dioxides.", "With spin–orbit coupling a gap in r²SCAN+rVV10 is usually too narrow, so it needn't be nearer the real one than the gap without.", "r²SCAN+rVV10 can choose the wrong magnetic order, or give one to a crystal that really has none."], "caution": "The crystal's structure or ground state is in some doubt; see the notes after the results.", "structure": {"cell": {"a": 7.57, "b": 9.051, "c": 6.739, "beta": 95.12}, "sites": [["Tl", "2i", 0, 0.2468, 0], ["Sr", "1g", 0.5, 0, 0.5], ["Pa", "1h", 0.5, 0.5, 0.5], ["Br", "2m", 0.2736, 0, 0.1167], ["Br", "2n", 0.3062, 0.5, 0.1349], ["Br", "4o", 0.2735, 0.2713, 0.6165]], "relaxed_in": "r²SCAN+rVV10", "starting_structure": "a calculated one from the Alexandria database"}, "values": {"mean_charges_e": {"Tl": 0.71, "Sr": 1.61, "Pa": 2.33, "Br": -0.67}, "charges_of_unlike_sites_e": {"Br1": -0.72, "Br2": -0.61, "Br3": -0.67}, "mean_basin_volumes_Å3": {"Tl": 33.5, "Sr": 20.4, "Pa": 20.9, "Br": 41.3}}, "ground_state": {"method": "r²SCAN+rVV10", "program": "our DFT code", "energy_above_hull_meV_per_atom": 86, "magnetic_order": "ferromagnetic", "kind_of_order_is_decided_in_this_method": false}, "notes_on_the_results": {"notes": ["The basins leave out 5% of the cell, where the density is under 0.001 electrons per bohr³.", "The remaining notes are on the crystal's structure and ground state.", "The crystal's relaxation moved far from the starting structure.", "Started from a learned potential's guess instead, DFT relaxes the crystal into another form, with space group P2/m and 37.65 Å³ per atom, which is 8 meV per atom lower, and which the energy above the hull doesn't count.", "The ground state's moments on protactinium are the spins alone, without the orbital moments that spin–orbit coupling brings. The real moments on protactinium, and their order, may be quite different, or they may vanish.", "The magnetic order is undecided, since the lowest states are too close to rank with confidence."]}, "run_times": {"this_property": ["Our DFT code, r²SCAN+rVV10 single point with Bader charges (12 atoms, 80 k-points, spin-polarised): 51 s on 16 vCPUs (Intel Xeon)."]}}